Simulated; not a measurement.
{"formula": "BaMgGe", "space_group": "P4/nmm", "property": "phonon-limited electrical resistivity", "method": {"name": "An attempt at harmonic phonons and their coupling to the electrons by linear response in r²SCAN, without spin–orbit coupling, and then at the Boltzmann equation, whose result our own script scales to the converged plasma energy", "program": "dft"}, "notes": ["The DFT code relaxed the crystal again in r²SCAN, where its volume is the same. Linear response gave its harmonic phonons and their coupling to the electrons, on a mesh that stands for a supercell 12 Å wide. The electrons' smearing of 0.4 eV, with which the phonons were calculated, can hide a weak charge-density wave. For the sums over the Fermi surface, the phonons and their coupling were interpolated onto a much denser mesh."], "caution": "Some of these results are doubtful; see the notes after them.", "values": {"resistivity_300K_microohm_cm": null}, "structure": {"origin_choice": 2, "cell": {"a": 4.675, "c": 7.899}, "sites": [["Ba", "2c", 0.25, 0.25, 0.3379], ["Mg", "2a", 0.75, 0.25, 0], ["Ge", "2c", 0.25, 0.25, 0.795]], "relaxed_in": "r²SCAN", "starting_structure": "a measured one from the Crystallography Open Database"}, "ground_state": {"method": "r²SCAN", "program": "dft", "energy_above_hull_meV_per_atom": 0, "magnetic_order": "none"}, "notes_on_the_results": {"notes": ["No value is given. It is a semimetal or a poor metal, with a plasma energy of 1.2 eV in r²SCAN, whose few carriers depend too much on the functional and the mesh.", "The run's numbers follow all the same. They may be far off.", "By the Boltzmann equation, phonons give a perfect crystal 109 μΩ cm at 300 K, as the inverse of its mean conductivity. It is 84.0 in the plane of a and b, and 265 along c.", "Carriers, in r²SCAN: a plasma energy of 1.17 eV, 0.08 states per eV per atom at the Fermi level, and a root mean square speed of 0.45 × 10⁶ m/s. The plasma energy is a root mean square over directions. It is 1.33 in the plane of a and b, and 0.756 along c.", "Scattering: λ = 0.13, and λ_tr = 0.14 with each collision counted by how much it turns the current. Half of λ_tr comes from phonons under 13.9 meV. The lifetime, by Drude's formula, is 32.8 fs.", "In μΩ cm, the resistivity is 1207 λ_tr over the square of the plasma energy in eV, times 0.97 for how fully 300 K excites the phonons, and times 0.94 for the rest: the current favours the states that scatter least, and the bands change within kT of the Fermi level. With only the temperature and the phonons' excitation changed, as in Ziman's formula, it rises by 0.352% per K at 300 K, and falls to 20.0 μΩ cm at 77 K, where that formula errs high. Half of the resistivity at 77 K comes from phonons under 13.6 meV.", "The mean free path, weighted by the current, is 15.8 nm. A square wire 8 nm wide along a, the best of three directions at right angles, would have 243 μΩ cm, if its walls scatter every electron diffusely. Wires in other directions may differ: in our two tests on cubic metals, they gave up to 7% more in NiAl, and about twice as much in ReO₃.", "By Drude's formula, the resistivity is scaled from the plasma energy on the Fermi surface's mesh to the converged one. The mean free path isn't scaled, and its change with the mesh isn't given. With an eighth of the points on the mesh for the Fermi surface, the resistivity comes out 6% lower, and changes by up to 6% along single directions, and the wire's differs by 1%. That is usually mostly the coarser mesh's own error, and no error bar. The full mesh's density of states is within 3% of the converged one. The phonons' own mesh wasn't refined. At q = (0, 0, 0.5), q = (0.5, 0, 0.5) and q = (0.5, 0.5, 0.5) in the reciprocal axes of the cell that is given, where a distortion would double the primitive cell, the phonons are merely interpolated, so an instability there could be missed.", "The remaining notes are on the crystal's structure and ground state.", "Learned potentials relaxed some other structures of this formula and put them higher, and DFT didn't calculate them, so one may still be lower."], "on_the_method": {"known_error": "In our tests it gave 0.35 to 1.6 times the measured resistivities of 37 compounds, and typically 0.85 times. Those runs had passed the checks that this one failed."}}, "run_times": {"this_property": ["r²SCAN single point, 2 runs (6 atoms): 6 s (75 k-points) and 11 s (512 k-points) on 4 vCPUs (Intel Xeon).", "r²SCAN relaxation (6 atoms, 216 k-points, 2 steps): 10 s on 4 vCPUs (Intel Xeon).", "r²SCAN DFPT electron–phonon coupling with its ground state, Boltzmann resistivity and Eliashberg equations (6 atoms, 216 k-points, 8-point q-mesh, 4,096-point fine k- and q-mesh): 24 min on 32 vCPUs (AMD EPYC).", "Together these used 13 vCPU-hours."]}}